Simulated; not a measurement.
{"film": "amorphous InGaZnO₄ (cooled at 270 K/ps)", "defect": "one added H", "method": "Plane-wave PAW DFT in VASP 6.6.1, with the potentials In_d, Ga_d_GW, Zn, O and H, at 450 eV, in a periodic amorphous cell of about 72 metal atoms, made self-consistent at the one k-point (¼, ¼, ¼). Each run begins with a rough one in PBEsol, which in a charged cell gives a BRMIX warning, as it starts from neutral atoms. Every run is a single point at a structure that r²SCAN relaxed in our DFT code, in a cell that a learned potential had quenched. A defect's structure is a minimum from a search about one site. It needn't be the lowest there, nor its charge the stable one. The cell has one defect for about 100 O, and a uniform background cancels any charge. Its O are matched to the perfect film's by the least movement, which also names any vacant site, and a distance from the defect is from the nearest of that site and its H. The O K edge is the absorption of X-rays by one O's 1s electron, in the dipole approximation, as the mean of three polarisations. The cell is made self-consistent, without spin, with a whole 1s electron or half of one taken from that O and from the cell, in the meta-GGA r²SCAN or LAK. With that density held, the empty levels are found at four special k-points. A line's energy is its level, plus the cost in total energy of the whole hole in the same functional, plus one constant for each method, which puts crystalline ZnO's highest peak at 537.6 eV, the median of seven published spectra, which span 1.1 eV. Lines are Gaussians, 1 eV wide at half height, and there are no vibrations or excitations of a second electron. Everything is for 528 to 548 eV. The edge is where the cross-section first reaches 0.25 Mb, the mean energy is weighted by it, and a peak is a maximum that stands out by 3% of the highest. An initial-state shift is the depth of r²SCAN's 1s level with no hole, less the mean in the perfect cell. For that, the levels of the half of the atoms that lie furthest from the defect are aligned with the perfect cell's. The O is the hydroxyl's, or at a vacancy the one within 4 Å whose level the vacancy changes most, up or down. It's compared with the O at the same site of the perfect film. A film's spectrum would be the mean over all its O. The initial-state shifts aren't corrected for the charged defect's periodic images or background. In, Ga and Zn count as bonded to O within 2.65, 2.35 and 2.5 Å, and to H within 2.45, 2.2 and 2.25, and H to O within 1.3.", "film's_making": "The film is modelled by 8 cubic, periodic and stoichiometric cells of 168 atoms, with no surface and no hydrogen of their own. A learned potential cooled each from a melt, at 270 K/ps from 1,900 to 700 K, at no pressure. r²SCAN relaxed the cells to zero pressure, though a cube keeps a shear stress of about 1 GPa, and aged them: it put a vacancy (neutral, and +2) or a proton at each O, or a hydride beside each metal atom, relaxed, undid that and relaxed again, and kept any form that was over 0.04 eV lower with no O–O or metal–metal bond. A wider search can still find lower ones. A sputtered or ALD film isn't made so, and its structure may differ.", "known_errors": "At three sites in r²SCAN with a whole hole, a 3×3×3 mesh in place of the four k-points changed the cross-section by 1% on average, and moved the edge and peaks by at most 0.1 eV, though a faint peak can come or go. No larger cell was tried, and no second code has repeated a spectrum.", "lab_check": "Six measured peaks of crystalline β-Ga₂O₃, In₂O₃ and Mg(OH)₂ were compared with our nearest ones. On the scale that we had fixed beforehand, from the highest peaks of ZnO and MgO, r²SCAN's with a whole hole were 1.0 eV off on average, or 30% of the peaks' spacing, which misses our bar of 15%. That matched different peaks of MgO, so after seeing the spectra we set the scale here on ZnO alone. On it the miss is 0.5 eV (15%) with a whole hole in either functional, which is no fresh test. Half a hole does as well on the oxides, but gives no separate first peak in the hydroxide. The heights weren't checked, and we found no measured spectrum of a film like these or of a defect.", "series": "O K edges: added H atoms in amorphous InGaZnO₄ (cooled at 270 K/ps)", "cell": {"name": "cell 7, site 154", "atoms_with_no_defect": "In24 Ga24 Zn24 O96", "side_Å": 12.9, "film's_density_g/cm³": 5.75}, "charge": "+1", "hydrogen_is": "a hydroxyl", "atoms_within_4_Å_of_the_defect_or_described_below,_by_their_numbers_in_this_cell,_xyz_in_Å": "H 168: 0.00 0.00 0.00; O 154: -0.17 -0.92 -0.25; O 159: -0.45 1.72 1.12; Zn 50: -2.20 -1.05 -0.45; Ga 27: 0.06 0.61 2.52; In 14: 1.44 -1.35 -1.71; O 119: 0.80 0.49 -2.72; Zn 49: -0.90 1.25 -2.42; O 140: -2.42 0.94 -1.31; O 163: 1.81 0.25 2.34; O 160: 2.81 0.14 -1.01; In 20: -2.50 1.59 0.85; O 104: -1.27 -0.57 2.86; In 1: 3.19 0.91 0.86; O 92: -2.33 -2.58 0.97; O 85: -3.59 -0.17 0.85; In 8: -0.83 -2.60 2.51; O 93: 2.40 -2.91 -0.67; O 115: 0.09 -3.17 -2.25; O 78: -2.65 -1.91 -2.12; Zn 57: 2.46 -2.86 1.22; O 155: 2.24 2.87 1.61; Ga 47: 2.85 1.26 -2.51", "about_this_form": ["A wider search in r²SCAN has since found a lower form at this site and charge."], "O": "atom 154", "is": "a hydroxyl's O", "neighbours_(and_how_many_O_each_metal_has)": "Zn at 2.04 Å (5 O), In at 2.22 Å (6 O); H at 0.972 Å", "from_the_defect_Å": 0.97, "in_the_perfect_film": "Ga at 1.86 Å (4 O), Zn at 2.06 Å (5 O), In at 2.22 Å (6 O)", "moved_from_there_Å": 0.18, "initial-state_shift_in_r²SCAN_eV": 0.22, "of_which_the_change_from_the_perfect_film_eV": 0.5, "absorption_in_the_perfect_film": {"cross-section_in_Mb_at_every_0.5_eV_from_528_eV": {"r²SCAN, whole hole": "0.00 0.00 0.00 0.00 0.00 0.02 0.07 0.17 0.33 0.51 0.71 0.94 1.17 1.21 0.99 0.73 0.60 0.60 0.71 0.82 0.84 0.79 0.63 0.50 0.45 0.47 0.48 0.44 0.37 0.32 0.27 0.27 0.34 0.36 0.33 0.32 0.31 0.30 0.30 0.31 0.33", "r²SCAN, half a hole": "0.00 0.00 0.00 0.00 0.02 0.06 0.13 0.23 0.34 0.48 0.65 0.84 1.08 1.21 1.08 0.88 0.76 0.75 0.85 1.01 1.14 1.05 0.82 0.67 0.63 0.65 0.64 0.55 0.46 0.37 0.33 0.38 0.41 0.40 0.38 0.36 0.35 0.34 0.35 0.36 0.36", "LAK, whole hole": "0.00 0.00 0.00 0.00 0.01 0.03 0.08 0.18 0.33 0.51 0.72 0.94 1.16 1.17 0.96 0.73 0.59 0.58 0.68 0.77 0.80 0.77 0.62 0.49 0.43 0.45 0.48 0.44 0.37 0.32 0.27 0.28 0.35 0.36 0.32 0.31 0.29 0.29 0.29 0.31 0.32"}, "peaks_in_eV_(and_Mb)": {"r²SCAN, whole hole": "534.3 (1.23), 537.9 (0.84), 544.3 (0.36)", "r²SCAN, half a hole": "534.5 (1.21), 538.0 (1.14), 544.0 (0.41)", "LAK, whole hole": "534.2 (1.20), 538.1 (0.80), 541.0 (0.48), 544.3 (0.36)"}, "edge_eV": {"r²SCAN, whole hole": 531.76, "r²SCAN, half a hole": 531.6, "LAK, whole hole": 531.74}, "mean_energy_eV": {"r²SCAN, whole hole": 538.15, "r²SCAN, half a hole": 538.39, "LAK, whole hole": 538.13}}, "absorption_with_the_defect": {"cross-section_in_Mb_at_every_0.5_eV_from_528_eV": {"r²SCAN, whole hole": "0.00 0.00 0.00 0.00 0.00 0.00 0.00 0.01 0.04 0.11 0.26 0.44 0.60 0.80 1.15 1.45 1.34 0.96 0.81 0.89 0.93 0.81 0.71 0.69 0.64 0.58 0.53 0.51 0.50 0.44 0.40 0.38 0.37 0.35 0.35 0.37 0.39 0.40 0.37 0.36 0.36", "r²SCAN, half a hole": "0.00 0.00 0.00 0.00 0.00 0.00 0.01 0.02 0.06 0.13 0.23 0.33 0.43 0.53 0.73 0.98 1.08 0.96 0.88 0.97 1.08 1.10 1.07 0.98 0.85 0.80 0.77 0.76 0.70 0.64 0.57 0.50 0.44 0.41 0.43 0.45 0.47 0.45 0.43 0.42 0.42", "LAK, whole hole": "0.00 0.00 0.00 0.00 0.00 0.00 0.00 0.01 0.04 0.11 0.25 0.44 0.62 0.83 1.18 1.47 1.32 0.97 0.82 0.87 0.89 0.77 0.67 0.65 0.62 0.56 0.51 0.49 0.49 0.46 0.41 0.38 0.38 0.36 0.35 0.36 0.38 0.39 0.37 0.35 0.35"}, "peaks_in_eV_(and_Mb)": {"r²SCAN, whole hole": "535.6 (1.47), 537.8 (0.93)", "r²SCAN, half a hole": "535.9 (1.09), 538.3 (1.10), 546.0 (0.47)", "LAK, whole hole": "535.6 (1.47), 537.8 (0.89)"}, "edge_eV": {"r²SCAN, whole hole": 532.98, "r²SCAN, half a hole": 533.07, "LAK, whole hole": 533.01}, "mean_energy_eV": {"r²SCAN, whole hole": 539.02, "r²SCAN, half a hole": 539.69, "LAK, whole hole": 538.99}}, "change_from_the_perfect_film_eV": {"edge": {"r²SCAN, whole hole": 1.22, "r²SCAN, half a hole": 1.47, "LAK, whole hole": 1.27}, "mean energy": {"r²SCAN, whole hole": 0.87, "r²SCAN, half a hole": 1.29, "LAK, whole hole": 0.86}}, "run_times": ["r²SCAN ground state, with core levels and field gradients, in VASP, 2 runs (168 to 169 atoms): 507 to 680 s each on 16 vCPUs (AMD EPYC).", "r²SCAN single point with a core hole, and its absorption at that density, in VASP, 2 runs (168 to 169 atoms): 1,548 to 1,963 s each on 16 vCPUs (Intel Xeon).", "r²SCAN single point with half a core hole, and its absorption at that density, in VASP, 2 runs (168 to 169 atoms): 1,371 to 1,541 s each on 16 vCPUs (AMD EPYC, Intel Xeon).", "LAK single point with a core hole, and its absorption at that density, in VASP, 2 runs (168 to 169 atoms): 2,575 to 3,423 s each on 16 vCPUs (Intel Xeon).", "LAK ground state, with core levels and field gradients, in VASP, 2 runs (168 to 169 atoms): 735 to 944 s each on 16 vCPUs (AMD EPYC, Intel Xeon)."]}